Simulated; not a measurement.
{"formula": "LaCo2PN", "space_group": "Cmcm", "property": "magnetic ground state among collinear orders", "method": {"name": "r²SCAN", "program": "dft", "known_error": "On metals of V to Ni other than oxides and halides in our tests, it told rightly whether a magnet has a net moment or is an antiferromagnet in 82 of 96, made strong magnets' net moments 14% too large on average, and gave moments to 13 of 22 that have no magnetic order. Its competing phases and elements may have used any of our builds. Put on one zero, their energies agreed within 0.13 meV per atom in nine of ten, but about one magnetic run in fifty ended in another state."}, "notes": ["The moments are spins alone, and a site's is that within a sphere whose radius is about 0.4 of its atom's shortest bond.", "Plain r²SCAN's moments in the antiferromagnetic metals that we tested were about right where the measured ones are large, but 1 to 2 μB too high where those are about 2 μB or less. Plain r²SCAN also gives moments, small or large, to many metals that have no magnetic order.", "r²SCAN puts the magnetic metals Cr, Fe and Co too low in energy beside many of their compounds, so this crystal's energy above the hull may be too high."], "caution": "Some of these results are doubtful; see the notes after them.", "structure": {"cell": {"a": 3.672, "b": 10.954, "c": 6.835}, "sites": [["La", "4c", 0, 0.4585, 0.25], ["Co", "8f", 0, 0.1739, 0.0526], ["P", "4c", 0, 0.7305, 0.25], ["N", "4a", 0, 0, 0]], "relaxed_in": "r²SCAN", "starting_structure": "a calculated one from the Alexandria database"}, "values": {"magnetic_order": "antiferromagnetic", "kind_of_order_is_decided_in_this_method": true, "net_moment_μB_per_formula_unit": 0.0, "site_moments_μB": {"Co": [1.4, -1.4], "N": [0.19, -0.19]}, "list_of_orders": [{"order": "the ground state's order (spins opposed in all of the Co–Co pairs at 2.61 Å, none at 2.64 Å and none at 3.83 Å)", "energy_meV_per_magnetic_atom": -9.1}, {"order": "parallel spins", "energy_meV_per_magnetic_atom": 0}, {"order": "spins opposed in none of the Co–Co pairs at 2.61 Å, half at 2.64 Å and none at 3.83 Å", "energy_meV_per_magnetic_atom": 24}, {"order": "spins opposed in all of the Co–Co pairs at 2.61 Å, none at 2.64 Å and all at 3.83 Å", "energy_meV_per_magnetic_atom": 27}]}, "ground_state": {"method": "r²SCAN", "program": "dft", "energy_above_hull_meV_per_atom": 157}, "notes_on_the_results": {"notes": ["By their coarse meshes of k-points, the list's energies can be several meV off.", "Spins are parallel out to 2.58 Å, and opposed in all of the Co–Co pairs at 2.70 Å and in none at 3.67 Å. The pairs that N bridges at over 140° are Co–N–Co at 3.88 Å (180°), all parallel.", "This is the lowest state found from 14 collinear starts. The list's distances and energies, per Co, are from rougher runs with fewer k-points, on the structure relaxed from parallel spins. With the two compared states relaxed and with the full k-points, this state lies 20 meV per Co below parallel spins. The list leaves out further states, from +33 up.", "This order ends lower than in the list, after a relaxation that strains the crystal by up to 1.2% and shifts atoms by up to 0.05 Å."]}}